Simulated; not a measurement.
{"formula": "Sc2GeTe4", "space_group": "C2/m", "property": "point defect", "of": {"defect": "Sc vacancy"}, "method": {"name": "r²SCAN+rVV10 supercell at one k-point, searched from several starting structures in PBEsol, corrected for its size, and set against HSE06's band edges", "program": "VASP 6.6.1, with our DFT code for the band edges and the permittivity, and pydefect 0.10.1 for the correction"}, "notes": ["Charges from +1 to −3 were calculated, in a supercell of 56 atoms whose images lie 11.0 Å apart. There, at one mean-value k-point, away from Γ, VASP relaxed 31 defect structures with PBEsol, and then, with r²SCAN+rVV10, the best at each charge that the defect held. A relaxation stops, often at its first step in the second functional, once it is predicted to gain under 4 meV more in the first or 8 meV in the second, and that gain is counted. One that runs out of steps may have up to 50 meV left. The size correction (after Kumagai and Oba) uses a static permittivity of 24 to 72 by axis.", "At a charge of −1 or above, the vacancy's holes can bond the anions around it in many ways. So further starting structures brought those anions together, or moved one towards the empty site. The most promising new structures, if any, were also relaxed in r²SCAN+rVV10, and count where it finds them clearly lower. A still lower one isn't ruled out.", "The remaining notes are on the crystal's structure and ground state.", "With spin–orbit coupling a gap in r²SCAN+rVV10 is usually too narrow, so it needn't be nearer the real one than the gap without."], "caution": "Some of these results are doubtful; see the notes after them.", "structure": {"cell": {"a": 15.418, "b": 4.139, "c": 7.21, "beta": 116.27}, "sites": [["Sc", "4i", 0.2596, 0, 0.2782], ["Ge", "2a", 0, 0, 0], ["Te", "4i", 0.1211, 0, 0.4554], ["Te", "4i", 0.3653, 0, 0.0242]], "relaxed_in": "r²SCAN+rVV10", "starting_structure": "a calculated one from the Alexandria database"}, "values": {"host_band_gap_eV": 0.8, "stable_charges": [0, -1, -2, -3], "further_charges_may_be_stable": true, "transition_levels": [{"charges": "0/-1", "above_valence_band_eV": 0.0, "below_conduction_band_eV": 0.8, "kind": "shallow acceptor"}, {"charges": "-1/-2", "above_valence_band_eV": 0.02, "below_conduction_band_eV": 0.78, "kind": "shallow acceptor"}, {"charges": "-2/-3", "above_valence_band_eV": 0.04, "below_conduction_band_eV": 0.76, "kind": "shallow acceptor"}], "formation_energy_with_fermi_level_at_valence_band_top_eV": {"0": 1.25, "-1": 1.25, "-2": 1.27, "-3": 1.31}, "formation_energy_with_fermi_level_in_mid_gap_eV": 0.11, "growth_for_these_energies": {"favours_the_defect": "most", "chemical_potentials_from_elements_at_0_K_eV": {"Sc": -3.6}, "in_equilibrium_with": ["the phases into which the crystal would decompose, in its place", "elemental Te", "solid Sc₂Te₃ from the Materials Project"]}, "opposite_growth": {"chemical_potentials_from_elements_at_0_K_eV": {"Sc": -3.4}, "in_equilibrium_with": ["the phases into which the crystal would decompose, in its place", "elemental Ge", "solid GeTe from Alexandria", "solid Sc₂Te₃ from the Materials Project"], "adds_to_formation_energy_eV": 0.21}}, "ground_state": {"method": "r²SCAN+rVV10", "program": "our DFT code", "energy_above_hull_meV_per_atom": 52, "magnetic_order": "none"}, "notes_on_the_results": {"notes": ["Aligned by the mean electrostatic potential, HSE06's valence-band top lies 0.12 eV below r²SCAN+rVV10's, and its conduction-band bottom 0.21 eV above r²SCAN+rVV10's, whose gap is 0.47 eV with the supercell's settings. These values leave out spin–orbit coupling, which narrows the ground state's gap by 0.12 eV. Unless it is said below, a deep level stays put while those edges move, so its depth changes by that edge's shift.", "The level (0/−1) is shallow: no deeper state of its hole was found by a search that began in PBEsol, and a hydrogen-like model with a calculated band mass of 0.59 free-electron masses binds it by under 0.01 eV. The level (−1/−2) is shallow: no deeper state of its hole was found by a search that began in PBEsol, and a hydrogen-like model with a calculated band mass of 0.59 free-electron masses binds it by roughly 0.016 eV. The level (−2/−3) is shallow: no deeper state of its hole was found by a search that began in PBEsol, and a hydrogen-like model with a calculated band mass of 0.59 free-electron masses binds it by roughly 0.036 eV.", "At a charge of −3, its 6 nearest Te (at first 2.87 to 3.00 Å away) move by up to 0.3 Å outwards and 0.1 Å inwards.", "At a charge of −1 it or the atoms near it can rearrange, but the best such structure that was found misses being stable by 0.16 eV where it comes nearest: its 6 nearest Te (at first 2.87 to 3.00 Å away) move by up to 0.2 Å outwards and 0.7 Å inwards, and two Te have formed a bond of 2.84 Å.", "These energies put the crystal 52 meV per atom above its competing phases of other formulas, so it is taken as level with them, which narrows the chemical potentials' range or fixes them.", "With the Fermi level at the conduction-band bottom, Ge on Sc's site and a distant vacancy of Ge together cost 0.5 eV less, so there this vacancy may turn into such a pair.", "With the Fermi level at the valence-band top, the formation energy is 1.52 eV at a charge of +1. By these runs that charge is never stable, and in a larger cell the defect may not keep it.", "With the Fermi level less than 0.36 eV below the conduction-band bottom its energy is below zero, so it would form until it had pushed the Fermi level back. No growth is in equilibrium with so unstable a crystal. Its own atoms' chemical potentials are on average 0.05 eV higher than those that are used, and one element's may be many times that, which would shift the formation energies, but not the levels.", "The remaining notes are on the crystal's structure and ground state.", "In r²SCAN+rVV10, a gap as narrow as this crystal's is often half the real one, or less."], "on_the_method": {"known_error": "This sort of defect wasn't checked systematically, but donors' levels deeper than 0.1 eV were 0.4 eV from measured ones on average, and anion vacancies' 0.6 eV; formation energies were 0.5 eV off for Schottky and Frenkel pairs, nearly all in halides, and a like calculation of neutral oxygen vacancies was 0.8 eV off."}}, "run_times": {"this_property": ["Our DFT code, r²SCAN single point, 2 runs (7 atoms): 8 s (48 k-points) and 14 s (200 k-points) on 4 vCPUs.", "Our DFT code, r²SCAN single point with band energies, 3 runs (7 atoms, 135 k-points): from 15 s (bands at 205 k-points) to 39 s (bands at 52 k-points) on 4 vCPUs, summing to 74 s.", "Our DFT code, HSE06 single point with band energies (7 atoms, 80 k-points, bands at 5 k-points): 1.9 min on 16 vCPUs (AMD EPYC).", "Our DFT code, r²SCAN single point with band energies (7 atoms, 108 k-points, bands at 4 k-points): 11 s on 4 vCPUs (AMD EPYC).", "Our DFT code, r²SCAN DFPT Γ-point phonons, permittivity and Born charges with their ground state (7 atoms, 135 k-points, 525-point k-mesh for the density and further k-points of its own for the field's response): 1.7 min on 16 vCPUs (Intel Xeon).", "pydefect, finite-size charge corrections, 33 runs: 2 to 3 s each on 4 vCPUs (AMD EPYC), summing to 81 s.", "Its runs, timed or not, include those on the perfect crystal, and any on an element, but not those behind its hull of competing phases."]}}